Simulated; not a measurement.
{"material": "amorphous SiO₂/largely crystalline HfO₂ with an oxide layer of 75% Sr and 25% Sc", "family": "dipole layers between amorphous silica and largely crystalline hafnia", "design": {"dopant": "Sc", "codopant": "Sr", "share": 75}, "added_cations_1e14_per_cm2": {"Sc": 1.81, "Sr": 5.44}, "method": "Learned potentials made this structure. NEP89 quenched the two films, and PET-MAD relaxed them, and then, with every mass set to 25 u, melted the middle of the stack at 5000 K, held it at 3200 K for 4.5 ps, cooled it to 1400 K in 9 ps and then to 100 K, and relaxed it. r²SCAN at 500 eV (PAW, Γ point, dipole correction) then relaxed it for up to 12 steps, towards 0.12 eV/Å. Atoms tagged 0 stayed where the potentials put them, and those tagged 2 moved as one body. The undoped stacks' and crystalline oxides' values were calculated beforehand in the DFT code, with the same PAW files. A threshold shift is the vacuum step of a blank, which is the same stack with a layer of HfO₂, less this stack's.", "check_against_measurements": "This method missed its check: for six elements, differences between mean shifts were 0.32 V off, where 0.25 was allowed and predicting no change gives 0.44. That supports a large change's direction, and not its size. The other quantities are unchecked. Measured with Sc alone, in other stacks: −0.05 V for a whole film of its oxide, with fixed charge taken out (Adachi et al., ECS Transactions 11(4), 157, 2007). Measured with Sr alone, in other stacks: the most negative of five caps of unknown dose (Kirsch et al., Applied Physics Letters, 2008), whose shifts were 0.25 to 0.6 V in size (Sivasubramani et al., VLSI Symposium 2007).", "limits": "There is no silicon channel, gate metal or fixed charge, and the layer was put at the interface by hand. The potentials have no explicit long-range electrostatics. PET-MAD's energies favour large dipoles more than r²SCAN's do, so it probably exaggerates differences between layers. The slab's free faces can set its gap. The melt's height is fixed by an assumed volume for each oxide, which the added thickness mostly repeats.", "note": "This is one small glass. Its step scatters from glass to glass by 0.6 to 1.2 V, depending on the layer, so only the mean of many is a prediction. A state's shares are as the DFT code divides it among the atoms, and another division would give other shares.", "zero_of_the_shifts": "The blank only adds HfO₂ to HfO₂, which should shift nothing, yet its vacuum step lies 0.26 ± 0.05 V from that of the stack with no layer, for an unknown cause. So the zero of these shifts is unsure by about that much, and those from the blank were mostly more negative than the measured ones.", "threshold_shift_of_all_cells_V": {"mean": -0.955, "standard_error": 0.077, "cells": 127, "mean_from_the_stack_with_no_layer": -0.691}, "r2SCAN": {"vacuum_step_hafnia_less_silica_eV": -0.992, "slab_gap_eV": 4.543, "highest_filled_state_shares": {"O": 0.95, "Si": 0.0, "Hf": 0.05, "Sr": 0.0, "Sc": 0.0}, "lowest_empty_state_shares": {"O": 0.41, "Si": 0.0, "Hf": 0.58, "Sr": 0.0, "Sc": 0.01}, "threshold_shift_V": -0.179, "largest_force_left_eV_per_angstrom": 0.12, "dopants": {"Sc": {"effective_coordination_number": 5.5, "oxygen_bond_angstrom": 2.109, "share_of_its_oxygens_on_Si": 0.36, "share_of_its_oxygens_on_Hf": 0.73}, "Sr": {"effective_coordination_number": 4.87, "oxygen_bond_angstrom": 2.516, "share_of_its_oxygens_on_Si": 0.52, "share_of_its_oxygens_on_Hf": 0.57}}, "Si_O_Si_bridges": 43, "oxygens_on_one_Si": 10, "O_O_bonds": 0}, "structure_from_the_learned_potentials": {"cell_angstrom": [10.5, 10.5, 29.0], "elements": "O O O O O Si Si O O O O O O O Si O O Si O O O Si Si Si Si O O Si O O O Si O Si O O O O O O O Si O O O Si O Si O O Si Si O O Si O Si O O Si Si O O O Si O Si O O Si O Si Hf Hf Hf Hf Hf O O O O Hf O O Hf O Hf Hf Hf O O O O Hf O Hf O O O O O O O O O O O O O O O Hf Hf O Hf O Hf O O O Hf O Hf O O O O Hf O Hf O Hf Hf Hf O O O O O O O O O Hf O Sr Sr O Sc O O O O O Sc O Sr Sr Sr Sr O", "tags": "11101111001111100001111010001011000001101101100001000001001011000110000121212121212221212211122211122221221121121221221211112211111121221221221111111111111111111", "positions_angstrom": [[2.395, 8.431, 13.06], [2.681, 9.532, 10.63], [2.298, 4.536, 9.984], [6.349, 4.383, 5.766], [6.947, 9.039, 9.173], [2.887, 3.272, 10.961], [10.141, 5.154, 13.286], [4.861, 6.939, 11.684], [3.03, 7.819, 6.118], [0.044, 4.913, 8.496], [0.156, 0.39, 9.811], [9.771, 1.774, 11.963], [7.334, 7.82, 11.458], [3.55, 9.929, 15.403], [2.482, 9.803, 12.222], [4.617, 9.996, 6.286], [5.6, 1.878, 5.772], [1.66, 4.864, 8.552], [2.139, 3.711, 7.52], [3.182, 4.039, 12.308], [3.662, 0.215, 12.841], [7.147, 4.653, 12.967], [2.604, 9.797, 9.013], [7.954, 4.515, 6.03], [6.274, 6.667, 10.985], [3.749, 8.804, 8.467], [10.024, 2.492, 7.452], [2.183, 3.877, 5.899], [8.493, 5.394, 13.659], [4.959, 3.397, 7.845], [1.041, 0.037, 12.349], [9.065, 3.145, 11.464], [3.728, 3.622, 5.469], [8.817, 10.15, 6.166], [9.662, 0.844, 5.434], [1.021, 2.878, 5.304], [1.15, 9.013, 8.464], [7.78, 10.428, 11.336], [6.307, 6.538, 9.357], [2.187, 6.271, 7.957], [5.925, 4.812, 13.959], [3.708, 0.746, 14.408], [5.723, 0.973, 8.244], [9.368, 8.641, 9.99], [3.12, 0.839, 8.601], [6.803, 7.678, 8.317], [1.872, 5.429, 5.491], [10.202, 9.527, 8.948], [5.679, 7.827, 7.148], [2.598, 1.844, 14.72], [5.149, 3.364, 6.217], [10.038, 2.383, 5.824], [9.385, 9.998, 7.667], [8.171, 4.303, 7.645], [5.798, 0.552, 6.662], [5.28, 1.133, 14.723], [9.48, 3.697, 8.393], [8.848, 3.365, 5.284], [1.688, 2.175, 10.953], [4.233, 8.568, 6.953], [7.848, 9.085, 10.55], [8.989, 3.165, 9.852], [7.244, 10.468, 6.283], [8.555, 5.945, 5.513], [9.135, 7.288, 6.233], [4.167, 2.597, 10.17], [4.457, 1.955, 8.703], [8.223, 7.359, 7.592], [0.26, 7.228, 6.41], [1.817, 6.752, 6.446], [8.934, 8.699, 5.431], [0.529, 1.076, 11.215], [1.067, 1.335, 23.28], [4.813, 8.369, 19.604], [3.662, 3.085, 22.195], [10.421, 8.24, 19.57], [8.91, 6.585, 22.172], [6.919, 5.274, 11.501], [2.545, 4.834, 21.9], [6.164, 6.959, 19.189], [7.79, 4.836, 21.887], [8.174, 3.122, 18.16], [5.032, 3.089, 23.669], [7.474, 10.079, 23.705], [6.326, 1.333, 23.291], [9.359, 10.093, 20.089], [3.662, 6.587, 22.192], [0.088, 4.732, 19.661], [8.908, 10.085, 22.171], [2.219, 3.082, 23.716], [8.903, 8.386, 18.107], [3.794, 6.575, 20.026], [4.065, 8.54, 17.76], [6.327, 4.835, 23.289], [10.277, 3.084, 23.647], [1.071, 4.832, 23.282], [3.751, 10.148, 20.09], [6.825, 1.721, 18.782], [0.972, 6.551, 19.235], [5.072, 1.341, 21.71], [5.072, 8.335, 21.708], [7.476, 6.585, 23.703], [2.217, 6.585, 23.709], [9.378, 1.364, 18.11], [7.791, 8.334, 21.884], [10.319, 1.338, 21.69], [1.172, 3.116, 19.466], [6.868, 4.574, 18.704], [10.32, 8.339, 21.692], [4.246, 3.058, 19.965], [7.365, 10.104, 16.886], [6.328, 8.332, 23.287], [7.858, 6.415, 18.424], [7.475, 3.086, 23.705], [1.071, 8.336, 23.28], [7.632, 6.567, 16.459], [3.66, 10.088, 22.192], [5.031, 10.088, 23.664], [6.625, 8.871, 14.862], [2.216, 10.085, 23.713], [2.583, 10.002, 17.4], [9.066, 6.569, 20.088], [0.478, 1.233, 19.305], [6.258, 9.86, 19.622], [10.278, 6.586, 23.646], [5.031, 6.586, 23.668], [9.091, 3.28, 20.019], [7.915, 10.425, 18.72], [1.46, 1.162, 17.535], [1.265, 7.635, 14.661], [10.057, 4.362, 11.865], [4.946, 4.917, 19.353], [8.908, 3.086, 22.172], [4.965, 1.215, 19.499], [2.544, 1.337, 21.897], [10.319, 4.833, 21.694], [8.42, 3.253, 16.193], [2.546, 8.338, 21.899], [5.07, 4.84, 21.709], [1.259, 9.679, 19.103], [10.275, 10.091, 23.646], [7.79, 1.334, 21.894], [4.377, 0.709, 17.645], [8.423, 8.596, 15.823], [9.363, 10.046, 14.928], [0.119, 1.716, 15.523], [2.629, 6.562, 17.509], [4.164, 4.828, 17.628], [5.495, 10.195, 16.172], [7.749, 3.16, 12.474], [2.722, 6.387, 15.017], [9.441, 4.946, 17.927], [0.066, 4.314, 14.607], [0.55, 6.444, 13.018], [9.01, 5.154, 15.794], [9.93, 7.129, 15.4], [2.553, 6.442, 11.522], [3.718, 3.993, 14.779], [5.026, 7.281, 14.086], [7.529, 0.589, 13.488], [1.506, 8.625, 16.423]]}, "structure_after_r2SCAN": {"cell_angstrom": [10.5, 10.5, 29.0], "elements": "O O O O O Si Si O O O O O O O Si O O Si O O O Si Si Si Si O O Si O O O Si O Si O O O O O O O Si O O O Si O Si O O Si Si O O Si O Si O O Si Si O O O Si O Si O O Si O Si Hf Hf Hf Hf Hf O O O O Hf O O Hf O Hf Hf Hf O O O O Hf O Hf O O O O O O O O O O O O O O O Hf Hf O Hf O Hf O O O Hf O Hf O O O O Hf O Hf O Hf Hf Hf O O O O O O O O O Hf O Sr Sr O Sc O O O O O Sc O Sr Sr Sr Sr O", "tags": "11101111001111100001111010001011000001101101100001000001001011000110000121212121212221212211122211122221221121121221221211112211111121221221221111111111111111111", "positions_angstrom": [[2.614, 8.508, 13.008], [2.739, 9.581, 10.586], [2.347, 4.552, 9.961], [6.349, 4.383, 5.766], [6.952, 9.045, 9.161], [2.948, 3.299, 10.936], [10.384, 5.227, 13.152], [4.989, 6.891, 11.726], [3.03, 7.819, 6.118], [0.044, 4.913, 8.496], [0.18, 0.369, 9.837], [9.898, 1.811, 11.977], [7.372, 7.868, 11.45], [3.899, 10.01, 15.262], [2.653, 9.878, 12.177], [4.617, 9.996, 6.286], [5.6, 1.878, 5.772], [1.66, 4.864, 8.552], [2.139, 3.711, 7.52], [3.279, 4.067, 12.269], [3.88, 0.286, 12.702], [7.382, 4.748, 12.944], [2.606, 9.82, 8.98], [7.954, 4.515, 6.03], [6.376, 6.662, 10.983], [3.749, 8.804, 8.467], [10.024, 2.492, 7.452], [2.183, 3.877, 5.899], [8.75, 5.506, 13.555], [4.959, 3.397, 7.845], [1.213, 0.112, 12.361], [9.218, 3.188, 11.451], [3.728, 3.622, 5.469], [8.817, 10.15, 6.166], [9.662, 0.844, 5.434], [1.021, 2.878, 5.304], [1.15, 9.013, 8.464], [7.89, 10.468, 11.266], [6.326, 6.539, 9.358], [2.187, 6.271, 7.957], [6.188, 4.932, 13.953], [4.011, 0.821, 14.262], [5.723, 0.973, 8.244], [9.379, 8.609, 9.961], [3.116, 0.859, 8.545], [6.803, 7.678, 8.317], [1.872, 5.429, 5.491], [10.202, 9.527, 8.948], [5.679, 7.827, 7.148], [2.892, 1.898, 14.603], [5.149, 3.364, 6.217], [10.038, 2.383, 5.824], [9.385, 9.998, 7.667], [8.171, 4.303, 7.645], [5.798, 0.552, 6.662], [5.57, 1.239, 14.564], [9.48, 3.697, 8.393], [8.848, 3.365, 5.284], [1.741, 2.21, 10.881], [4.233, 8.568, 6.953], [7.881, 9.106, 10.519], [9.033, 3.145, 9.851], [7.244, 10.468, 6.283], [8.555, 5.945, 5.513], [9.135, 7.288, 6.233], [4.212, 2.585, 10.16], [4.46, 1.956, 8.69], [8.223, 7.359, 7.592], [0.26, 7.228, 6.41], [1.817, 6.752, 6.446], [8.934, 8.699, 5.431], [0.631, 1.086, 11.204], [1.551, 1.457, 23.114], [5.251, 8.498, 19.443], [4.146, 3.207, 22.029], [10.842, 8.367, 19.4], [9.394, 6.707, 22.006], [7.114, 5.303, 11.457], [3.029, 4.956, 21.734], [6.597, 7.081, 19.068], [8.274, 4.958, 21.722], [8.57, 3.226, 18.025], [5.516, 3.211, 23.503], [7.959, 10.201, 23.539], [6.811, 1.455, 23.126], [9.793, 10.22, 19.92], [4.147, 6.709, 22.027], [0.512, 4.863, 19.483], [9.392, 10.207, 22.005], [2.703, 3.204, 23.55], [9.293, 8.51, 17.955], [4.226, 6.708, 19.855], [4.533, 8.7, 17.57], [6.811, 4.957, 23.123], [10.761, 3.206, 23.481], [1.555, 4.954, 23.116], [4.186, 10.263, 19.924], [7.237, 1.831, 18.627], [1.391, 6.683, 19.044], [5.556, 1.463, 21.544], [5.556, 8.457, 21.542], [7.96, 6.707, 23.537], [2.702, 6.707, 23.543], [9.775, 1.471, 17.933], [8.275, 8.456, 21.718], [10.803, 1.46, 21.524], [1.598, 3.259, 19.247], [7.297, 4.69, 18.599], [10.804, 8.461, 21.526], [4.692, 3.18, 19.821], [7.719, 10.224, 16.731], [6.812, 8.454, 23.121], [8.269, 6.528, 18.292], [7.959, 3.208, 23.539], [1.555, 8.458, 23.114], [7.949, 6.668, 16.343], [4.144, 10.21, 22.026], [5.515, 10.21, 23.498], [6.927, 8.969, 14.752], [2.7, 10.207, 23.547], [2.952, 10.128, 17.27], [9.521, 6.69, 19.924], [0.864, 1.377, 19.145], [6.687, 9.989, 19.474], [10.762, 6.708, 23.48], [5.515, 6.708, 23.502], [9.555, 3.37, 19.857], [8.331, 10.531, 18.551], [1.834, 1.274, 17.364], [1.542, 7.684, 14.593], [10.244, 4.405, 11.751], [5.38, 5.041, 19.211], [9.392, 3.208, 22.006], [5.392, 1.337, 19.339], [3.028, 1.459, 21.731], [10.803, 4.955, 21.528], [8.738, 3.346, 16.061], [3.03, 8.46, 21.733], [5.554, 4.962, 21.543], [1.683, 9.817, 18.968], [10.759, 10.213, 23.48], [8.275, 1.456, 21.728], [4.742, 0.86, 17.5], [8.735, 8.68, 15.697], [9.692, 10.081, 14.764], [0.444, 1.781, 15.338], [3.091, 6.697, 17.388], [4.602, 4.946, 17.487], [5.825, 10.287, 16.062], [7.948, 3.237, 12.498], [2.989, 6.426, 14.927], [9.832, 5.052, 17.763], [0.334, 4.382, 14.452], [0.769, 6.532, 12.9], [9.325, 5.243, 15.678], [10.245, 7.189, 15.336], [2.725, 6.492, 11.437], [4.012, 4.04, 14.718], [5.294, 7.355, 14.086], [7.785, 0.66, 13.418], [1.879, 8.72, 16.312]]}, "run_times": ["melt and quench of 2 cells with the learned potential PET-MAD, 64 runs (161 atoms): 1,983 to 5,101 s each on 4 vCPUs (AMD EPYC, Intel Xeon).", "r²SCAN relaxation, 127 runs (161 atoms): 94 to 748 s each on 16 vCPUs (AMD EPYC, Intel Xeon).", "HSE06 single point, 4 runs (161 atoms): 388 to 964 s each on 16 vCPUs (AMD EPYC, Intel Xeon)."]}